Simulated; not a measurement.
{"material": "amorphous La₅₁Ti₄₉ oxide", "family": "optical oxide films and glasses", "design": {"base": "Ti", "second": "La", "second_percent": 51, "third": null, "third_percent": 0, "fourth": null, "fourth_percent": 0}, "nominal_atomic_percent": {"La": 18.58, "O": 63.57, "Ti": 17.85}, "method": "One cell of this glass, which learned potentials quenched from the melt and DFT then relaxed. One cell's values scatter about the glass's. Springs kept the hot anions from pairing. So fast a quench leaves more disorder than a real glass has, and the composition may really crystallise or unmix. VASP then calculated the cells in r²SCAN+rVV10 at one k-point, without spin. A learned potential proposes how the ions follow a strain or a field, and directions in which it slides are pinned. That can leave one cell's modulus a fifth too high. The moduli are Voigt's averages, an upper bound. Neighbours are counted within 1.32 times the cation's usual distance to its three nearest anions, and their means are over the cations. The mean bond length averages each kind of bond's median. The formation energy is from the elements' crystals and molecules, with no correction. The electrons' responses are plain r²SCAN's. The spectrum is of independent electrons on a finer mesh, with the empty bands raised by HSE06's shift. Tauc's line is fitted where α is 30,000 to 200,000 per cm, and no gap is given where it ends well below the cells' lowest transitions. The index is at 633 nm, from ε∞ in a finite field, with that spectrum's dispersion.", "check_against_measurements": {"summary": "Against measurements on dense films and bulk glasses of oxides and oxynitrides, this method's mean error, and its root-mean-square error in a change, were: density 1% low and 5% (45 cases); Young's modulus 18% low and 21% (29 cases); index 1% high and 3% (34 cases); dielectric constant κ 3% low and 37% (76 cases); Tauc gap 13% low and 23% (31 cases, and 1 with no value). Over amorphous materials of all sorts, they were 1% high and 2% for 50 bond lengths, and 1% high and 13% for 53 coordination numbers. No formation energy or thermal conductivity was compared.", "properties": {"density": {"bar": "met", "least_change_taken_as_resolved": "12%"}, "Young's modulus": {"bar": "missed, with an error in a change of 21% (23% among films), against a bar of 11% and 64% for predicting no change", "least_change_taken_as_resolved": "26%"}, "refractive index": {"bar": "missed, with an error in a change of 4.1% among films, against a bar of 3.5% and 19% for predicting no change", "least_change_taken_as_resolved": "7%"}, "dielectric constant κ": {"bar": "missed, with an error in a change of 37% (45% among films), against a bar of 15% and 90% for predicting no change", "least_change_taken_as_resolved": "57%"}, "Tauc gap": {"bar": "missed, with an error in a change of 23%, against a bar of 9% and 39% for predicting no change", "least_change_taken_as_resolved": "26%"}, "mean bond length": {"bar": "missed, with an error in a change of 2.7% among films, against a bar of 2% and 22% for predicting no change", "least_change_taken_as_resolved": "4%"}, "mean coordination number": {"bar": "missed, with an error in a change of 13% (15% among films), against a bar of 10% and 69% for predicting no change", "least_change_taken_as_resolved": "17%"}}}, "known_limit": "In the comparison with measurements, five of nine films with much La or Zr had a calculated κ of 1.6 to 1.8 times the measured one, though two of LaLuO₃ had a third too little. So a rise in κ that comes from adding either may not be real.", "atoms_in_the_cell": {"La": 18, "O": 61, "Ti": 17}, "density_g_per_cm3": 5.291, "youngs_modulus_gpa": 100.958, "mean_coordination": 6.429, "mean_bond_length_angstrom": 2.266, "formation_energy_ev_per_atom": -3.613, "static_dielectric_constant": 24.215, "refractive_index": 2.148, "tauc_gap_ev": 4.608, "bulk_modulus_gpa": 92.588, "shear_modulus_gpa": 38.292, "electronic_dielectric_constant": 4.429, "hse06_gap_between_levels_at_gamma_ev": 4.514, "failures": [], "structure_from_the_learned_potential": {"cubic_cell_side_angstrom": 11.053, "positions_angstrom": {"La": [[9.945, 8.56, 1.951], [1.137, 6.988, 5.646], [6.169, 10.298, 7.582], [3.694, 9.486, 3.89], [3.093, 4.304, 8.002], [1.98, 10.294, 7.406], [4.927, 0.422, 0.53], [4.206, 5.068, 4.113], [0.782, 6.679, 9.805], [1.339, 2.944, 4.674], [0.597, 2.257, 9.808], [8.365, 4.759, 4.448], [6.015, 1.543, 3.919], [4.056, 6.842, 0.633], [9.452, 2.051, 2.136], [6.515, 5.977, 9.057], [9.837, 10.07, 9.441], [9.126, 1.569, 6.063]], "O": [[5.35, 4.711, 7.386], [7.721, 7.529, 0.719], [6.866, 5.19, 0.192], [9.421, 1.543, 10.743], [4.864, 11.05, 2.765], [10.564, 1.147, 3.978], [0.555, 6.797, 3.232], [3.775, 6.055, 9.322], [4.509, 2.333, 8.026], [2.607, 10.967, 0.472], [0.537, 4.788, 8.32], [9.7, 2.908, 8.506], [6.349, 10.58, 9.907], [10.198, 5.998, 0.833], [3.317, 2.041, 1.74], [10.606, 8.251, 7.908], [6.184, 8.682, 4.305], [8.95, 5.914, 8.583], [7.658, 10.806, 5.402], [6.546, 2.039, 1.305], [1.758, 5.432, 0.599], [5.51, 7.812, 10.035], [5.807, 9.136, 1.164], [4.471, 4.411, 1.076], [9.872, 6.145, 6.242], [2.195, 4.37, 2.819], [5.403, 7.779, 7.431], [0.144, 8.611, 10.962], [6.196, 1.695, 6.336], [0.595, 10.332, 1.921], [11.017, 11.05, 6.245], [5.369, 6.812, 2.56], [8.232, 4.115, 1.914], [8.586, 9.828, 0.216], [2.006, 0.552, 3.76], [3.991, 7.294, 5.075], [4.011, 9.794, 8.556], [0.756, 2.202, 1.257], [6.891, 3.123, 9.245], [7.955, 3.822, 6.766], [4.006, 2.71, 4.937], [10.612, 4.117, 3.114], [0.776, 0.135, 9.198], [2.336, 7.75, 7.667], [6.331, 5.83, 5.172], [6.029, 3.88, 3.239], [2.199, 1.827, 6.817], [2.63, 8.258, 10.318], [8.268, 0.605, 8.244], [2.622, 3.23, 10.267], [7.957, 8.459, 8.88], [2.285, 4.953, 5.724], [2.681, 8.446, 1.888], [4.177, 10.874, 6.035], [10.031, 9.248, 4.376], [8.2, 2.407, 4.1], [10.48, 3.572, 5.96], [8.263, 6.659, 2.906], [1.66, 9.298, 5.142], [7.983, 9.455, 2.843], [7.859, 8.09, 6.172]], "Ti": [[1.792, 0.851, 1.938], [9.966, 4.553, 7.423], [3.884, 7.973, 8.668], [1.799, 9.315, 0.597], [6.322, 3.812, 1.453], [9.07, 7.435, 7.507], [6.286, 3.175, 7.464], [8.135, 9.291, 4.686], [8.363, 2.026, 9.368], [0.325, 10.592, 4.55], [5.746, 7.403, 5.63], [6.677, 8.049, 2.377], [2.814, 3.66, 0.994], [3.972, 1.622, 6.404], [0.593, 5.345, 2.231], [8.409, 5.831, 1.212], [7.027, 9.027, 10.624]]}}, "structure_relaxed_by_dft": {"cubic_cell_side_angstrom": 11.042, "positions_angstrom": {"La": [[9.943, 8.52, 1.953], [1.134, 6.983, 5.657], [6.192, 10.262, 7.563], [3.691, 9.464, 3.883], [3.092, 4.313, 7.986], [1.989, 10.293, 7.378], [4.93, 0.385, 0.541], [4.19, 5.052, 4.071], [0.817, 6.662, 9.795], [1.334, 2.934, 4.686], [0.614, 2.261, 9.781], [8.358, 4.745, 4.446], [6.015, 1.538, 3.923], [4.078, 6.83, 0.619], [9.451, 2.068, 2.123], [6.527, 5.999, 9.044], [9.864, 10.049, 9.444], [9.127, 1.562, 6.059]], "O": [[5.357, 4.73, 7.406], [7.704, 7.517, 0.693], [6.785, 5.209, 0.201], [9.44, 1.502, 10.73], [4.886, 11.016, 2.772], [10.567, 1.152, 3.945], [0.53, 6.789, 3.256], [3.75, 6.064, 9.324], [4.515, 2.36, 8.023], [2.6, 10.963, 0.467], [0.519, 4.752, 8.344], [9.689, 2.864, 8.482], [6.36, 10.597, 9.888], [10.182, 6.016, 0.864], [3.317, 2.023, 1.749], [10.608, 8.253, 7.9], [6.174, 8.672, 4.304], [8.951, 5.921, 8.591], [7.649, 10.805, 5.386], [6.504, 2.032, 1.288], [1.741, 5.424, 0.616], [5.497, 7.824, 9.991], [5.798, 9.116, 1.131], [4.427, 4.42, 1.168], [9.863, 6.145, 6.245], [2.159, 4.354, 2.838], [5.377, 7.79, 7.4], [0.161, 8.585, 10.956], [6.211, 1.713, 6.339], [0.594, 10.319, 1.921], [11.016, 0.027, 6.225], [5.344, 6.824, 2.578], [8.212, 4.094, 1.854], [8.587, 9.804, 0.218], [2.006, 0.543, 3.761], [3.968, 7.265, 5.05], [4.013, 9.8, 8.541], [0.772, 2.236, 1.246], [6.909, 3.089, 9.249], [7.964, 3.851, 6.789], [4.012, 2.718, 4.935], [10.561, 4.115, 3.099], [0.792, 0.145, 9.169], [2.328, 7.74, 7.667], [6.314, 5.803, 5.166], [6.052, 3.878, 3.246], [2.214, 1.841, 6.823], [2.65, 8.273, 10.306], [8.294, 0.567, 8.225], [2.628, 3.254, 10.261], [7.937, 8.463, 8.865], [2.273, 4.944, 5.73], [2.695, 8.438, 1.895], [4.202, 10.875, 6.006], [10.009, 9.245, 4.369], [8.195, 2.4, 4.092], [10.464, 3.585, 5.947], [8.225, 6.645, 2.888], [1.647, 9.295, 5.142], [7.965, 9.428, 2.833], [7.851, 8.091, 6.169]], "Ti": [[1.785, 0.856, 1.935], [9.938, 4.54, 7.426], [3.883, 7.979, 8.664], [1.807, 9.3, 0.602], [6.293, 3.807, 1.454], [9.071, 7.434, 7.499], [6.288, 3.185, 7.478], [8.118, 9.279, 4.681], [8.366, 1.974, 9.364], [0.32, 10.579, 4.535], [5.716, 7.38, 5.607], [6.663, 8.046, 2.362], [2.78, 3.644, 1.01], [3.987, 1.629, 6.4], [0.567, 5.344, 2.239], [8.382, 5.832, 1.205], [7.032, 9.03, 10.601]]}}, "run_times": ["melt and quench on the learned potential PET-MAD-S 1.6, 6 runs (96 to 99 atoms): 5,358 to 8,817 s each on 4 vCPUs (AMD EPYC, Intel Xeon).", "r²SCAN+rVV10 relaxation in VASP, 6 runs (96 to 99 atoms): 507 to 3,261 s each on 16 vCPUs (AMD EPYC, Intel Xeon).", "r²SCAN response to a field in VASP, 4 runs (96 to 99 atoms): 2,466 to 3,696 s each on 16 vCPUs (AMD EPYC).", "r²SCAN+rVV10 force constants in VASP, 4 runs (96 to 99 atoms): 805 to 1,893 s each on 16 vCPUs (AMD EPYC, Intel Xeon).", "r²SCAN+rVV10 elastic constants in VASP, 6 runs (96 to 99 atoms): 1,352 to 4,279 s each on 16 vCPUs (AMD EPYC, Intel Xeon).", "HSE06 levels in VASP, 4 runs (96 to 99 atoms): 352 to 759 s each on 16 vCPUs (AMD EPYC, Intel Xeon).", "r²SCAN optical spectrum in VASP, 4 runs (96 to 99 atoms): 988 to 1,725 s each on 16 vCPUs (AMD EPYC, Intel Xeon)."]}